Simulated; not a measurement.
{"formula": "Ti4GaC2Se", "space_group": "P-6m2", "property": "electric field gradients and quadrupole couplings", "method": {"name": "r²SCAN", "program": "dft", "known_error": "In our tests on 74 crystals, 83 quadrupole couplings of various elements lay typically 10% from the measured ones, and within 25% four times in five, though small ones can be far off."}, "notes": ["The gradients are for atoms at rest. Vzz is the tensor's principal value of largest size. A coupling is the size of eQVzz/h, for the isotope's tabulated quadrupole moment Q (Stone, IAEA, INDC(NDS)-0833, 2021). A site's number counts its element's sites in the structure's order."], "caution": "Some of these results are doubtful; see the notes after them.", "structure": {"cell": {"a": 3.167, "c": 12.475}, "sites": [["Ti", "2g", 0, 0, 0.3524], ["Ti", "2h", "1/3", "2/3", 0.1732], ["Ga", "1a", 0, 0, 0], ["C", "2i", "2/3", "1/3", 0.2615], ["Se", "1d", "1/3", "2/3", 0.5]], "relaxed_in": "r²SCAN", "starting_structure": "a calculated one from the Open Quantum Materials Database"}, "values": {"sites": {"Ti1": {"Vzz_1e21_V_per_m2": 0.96, "asymmetry": 0.0, "isotope": "49Ti", "quadrupole_coupling_size_MHz": 5.72, "highest_NQR_line_MHz": 1.23}, "Ti2": {"Vzz_1e21_V_per_m2": 1.8, "asymmetry": 0.0, "isotope": "49Ti", "quadrupole_coupling_size_MHz": 10.8, "highest_NQR_line_MHz": 2.31}, "Ga": {"Vzz_1e21_V_per_m2": -16.1, "asymmetry": 0.0, "Vzz_axis": "along c", "isotope": "69Ga", "quadrupole_coupling_size_MHz": 66.6, "highest_NQR_line_MHz": 33.3}, "C": {"Vzz_1e21_V_per_m2": 0.26, "asymmetry": 0.0}, "Se": {"Vzz_1e21_V_per_m2": 6.61, "asymmetry": 0.0}}}, "ground_state": {"method": "r²SCAN", "program": "dft", "energy_above_hull_meV_per_atom": 23, "magnetic_order": "none"}, "notes_on_the_results": {"notes": ["By Löwdin's projections, Ga's p orbital along the axis of Vzz holds 1.07 electrons, and the two across it 0.65 each on average. These counts move charge from anions to cations, so they compare only between sites with like neighbours, and to about 0.03 electron. In our tests such counts followed large changes of a gradient, but not always those of about 10%.", "At Ti1, Ti2, C and Se, a coarser mesh of k-points may change the gradient by up to a quarter, or by 0.04 × 10²¹ V/m² where it is small."]}, "run_times": {"this_property": ["r²SCAN single point with electric field gradients (8 atoms, 4,732 k-points): 16 s on 16 vCPUs (AMD EPYC).", "r²SCAN single point with electric field gradients (8 atoms, 2,000 k-points): 28 s on 4 vCPUs (AMD EPYC).", "r²SCAN single point (8 atoms, 1,024 k-points): 27 s on 4 vCPUs (AMD EPYC).", "Together these used 7.9 vCPU-minutes."]}}